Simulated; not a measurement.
{"series": "The resistance of grain boundaries in Mo (bcc): the misorientation of the (113) twin, on other planes through [1-10]", "what_changes": "the plane's inclination to (113). A member keeps its usual name, which may be another description of the same boundary.", "about": "These values are gathered from the members' own records, and the series may have further members that aren't given here. A pair of members is compared in the methods that have both. The methods disagree on it if two put it in opposite orders, each by more than any stated margin, and it's otherwise too close to tell if one is within that margin. Signs are counted likewise. A percentage is null where the mean size is within the margin. Agreement between methods doesn't show that they're right.", "quantities": [{"quantity": "the specific resistance at 300 K, in fΩ m²", "methods_and_checks": ["Landauer transmission from plane-wave DFT, in r²SCAN, PBEsol and LAK (the meta-GGA of Lebeda, Aschebrock and Kümmel), across one flat, ordered boundary that r²SCAN relaxed from potentials' proposals. The resistance leaves out the perfect crystals' ballistic one. This method missed its lab check. As a share of what measured polycrystals show for each boundary crossed, which is itself uncertain by up to twofold, the median resistance of clean coincidence boundaries was about 90% in Al, 20% in Cu and 20% in Ni. Against less certain measurements it was about 50% in Au and 80% in Mo. Aluminium's coherent twin resisted 9 times as much as in its one measurement, in each of two programs. Earlier studies by this method missed too, as real boundaries in bulk metals resisted more than the calculated ones."], "members": [{"member": "Σ11 (113)[1-10] symmetric tilt boundary, at 0°", "note": "In the transmission's longer slab r²SCAN leaves a force of 0.15 eV/Å on a relaxed atom.", "r²SCAN": 0.856, "PBEsol": 0.815, "LAK": 0.909}, {"member": "Σ11 (7 7 10)/(1 1 14)[1-10] asymmetric tilt boundary, at 19.5°", "note": "In the transmission's longer slab r²SCAN leaves a force of 0.15 eV/Å on a relaxed atom.", "r²SCAN": 1.0, "PBEsol": 0.959, "LAK": 1.06}, {"member": "Σ11 (554)/(-1-18)[1-10] asymmetric tilt boundary, at 35.3°", "note": "In the transmission's longer slab r²SCAN leaves a force of 0.11 eV/Å on a relaxed atom.", "r²SCAN": 1.09, "PBEsol": 1.04, "LAK": 1.16}, {"member": "Σ11 (441)/(-2-25)[1-10] asymmetric tilt boundary, at 54.7°", "note": "In the transmission's longer slab r²SCAN leaves a force of 0.11 eV/Å on a relaxed atom.", "r²SCAN": 1.03, "PBEsol": 0.966, "LAK": 1.11}, {"member": "Σ11 (110)/(-7 -7 12)[1-10] asymmetric tilt boundary, at 64.8°", "note": "In the transmission's longer slab r²SCAN leaves a force of 0.13 eV/Å on a relaxed atom.", "r²SCAN": 1.06, "PBEsol": 1.0, "LAK": 1.15}, {"member": "Σ11 (332)[1-10] symmetric tilt boundary, at 90°", "note": "In the transmission's longer slab r²SCAN leaves a force of 0.13 eV/Å on a relaxed atom.", "r²SCAN": 0.916, "PBEsol": 0.887, "LAK": 0.959}], "agreement": {"margin": 0.02, "all methods": {"on_each_member's_sign": {"agree": 6, "disagree": 0}, "on_each_pair's_order": {"agree": 13, "disagree": 0, "too_close_to_tell": 2}}, "PBEsol against r²SCAN": {"on_each_member's_sign": {"agree": 6, "disagree": 0}, "on_each_pair's_order": {"agree": 14, "disagree": 0, "too_close_to_tell": 1}, "mean_difference": -0.0475, "mean_absolute_difference_as_percent_of_the_mean_size": 4.8, "mean_absolute_difference_in_changes_between_members_as_percent_of_their_mean_size": 14.8}, "LAK against r²SCAN": {"on_each_member's_sign": {"agree": 6, "disagree": 0}, "on_each_pair's_order": {"agree": 14, "disagree": 0, "too_close_to_tell": 1}, "mean_difference": 0.066, "mean_absolute_difference_as_percent_of_the_mean_size": 6.7, "mean_absolute_difference_in_changes_between_members_as_percent_of_their_mean_size": 20.0}}}]}